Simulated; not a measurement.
{"material": "ScCu", "structure_type": "space group Pm-3m", "space_group": "Pm-3m (221)", "method": "Plane-wave PAW DFT, on a perfect, fully ordered crystal. r²SCAN, PBEsol and RPBE each relaxed it at 0 K within its space group, and searched its primitive cell for a lower electronic or magnetic state. Each keeps its own lattice. The main method is r²SCAN, whose lattice and moments any further method takes, with no such search. Spin–orbit coupling is left out unless it's named. The linearised Boltzmann equation was solved with harmonic phonons and their couplings from density-functional perturbation theory. It leaves out thermal expansion, anharmonicity, defects, and scattering by other electrons or by spins. A mean resistivity is that of the mean conductivity. A mean free path is the Fermi surface's ρλ over the resistivity, unless it's weighted by the current.", "lab_check": "This method missed its lab check. At room temperature the main method differed from the measured phonon-limited resistivities of 10 compounds by a factor of 1.6 on average (7 too low). Studies of one compound can differ by 70%. It differed from 16 less certain values, most of which include defects' resistance, by a factor of 1.9 on average (15 too low).", "conventional_cell_by_method": {"r²SCAN": {"a_A": 3.2369}, "PBEsol": {"a_A": 3.2094}, "RPBE": {"a_A": 3.297}}, "primitive_cell_in_r²SCAN": {"vectors_A": [[3.2369, 0.0, 0.0], [0.0, 3.2369, 0.0], [0.0, 0.0, 3.2369]], "fractional_sites": [["Sc", 0.0, 0.0, 0.0], ["Cu", 0.5, 0.5, 0.5]]}, "by_method": {"r²SCAN": {"resistivity_uohm_cm": {"295 K": 22.6, "373 K": 28.8, "673 K": 51.7}, "at_295_K": {"mean_free_path_nm": 4.12, "current_weighted_mean_free_path_nm": 4.25}, "on_the_0_K_Fermi_surface": {"electron_phonon_coupling": 0.476, "transport_coupling": 0.625, "log_mean_phonon_meV": 11.3, "squared_plasma_energy_eV2": 30.7}}, "PBEsol": {"resistivity_uohm_cm": {"295 K": 21.2, "373 K": 27.1, "673 K": 49.3}, "at_295_K": {"mean_free_path_nm": 4.48, "current_weighted_mean_free_path_nm": 4.63}, "on_the_0_K_Fermi_surface": {"electron_phonon_coupling": 0.419, "transport_coupling": 0.524, "log_mean_phonon_meV": 11.3, "squared_plasma_energy_eV2": 27.5}}, "RPBE": {"resistivity_uohm_cm": {"295 K": 19.3, "373 K": 24.6, "673 K": 45.0}, "at_295_K": {"mean_free_path_nm": 5.18, "current_weighted_mean_free_path_nm": 5.35}, "on_the_0_K_Fermi_surface": {"electron_phonon_coupling": 0.358, "transport_coupling": 0.431, "log_mean_phonon_meV": 12.6, "squared_plasma_energy_eV2": 25.3}}}, "mean_resistivity_at_295_K": {"range_across_methods_as_percent_of_their_mean": 16.0, "over_copper's_in_the_same_functional": {"r²SCAN": 13.6, "PBEsol": 13.1, "RPBE": 10.3}}, "convergence_in_r²SCAN_at_295_K": {"meshes": {"electrons": [20, 20, 20], "phonons": [4, 4, 4], "scattering": [20, 20, 20]}, "compared_with": {"electrons": [30, 30, 30], "phonons": [6, 6, 6], "scattering": [28, 28, 28]}, "largest_change_of_the_resistivity_along_an_axis_percent": 0.0}, "run_times": ["r²SCAN relaxation of the crystal, with a search for lower electronic states, in the DFT code (2 atoms): 13 s on 32 vCPUs (AMD EPYC).", "PBEsol relaxation of the crystal, with a search for lower electronic states, in the DFT code (2 atoms): 9 s on 32 vCPUs (AMD EPYC).", "RPBE relaxation of the crystal, with a search for lower electronic states, in the DFT code (2 atoms): 12 s on 32 vCPUs (AMD EPYC).", "r²SCAN phonons and phonon-limited resistivity, in the DFT code, 2 runs (2 atoms): 130 to 189 s each on 32 vCPUs (AMD EPYC, AMD EPYC 9755).", "PBEsol phonons and phonon-limited resistivity, in the DFT code, 2 runs (2 atoms): 153 to 381 s each on 32 vCPUs (Intel Xeon).", "RPBE phonons and phonon-limited resistivity, in the DFT code, 2 runs (2 atoms): 54 to 103 s each on 32 vCPUs (AMD EPYC, Intel Xeon).", "r²SCAN phonons and phonon-limited resistivity, in the DFT code (2 atoms): 57 s on one H100."]}